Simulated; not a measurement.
{"subject": "A step of wet etching: the Ge–Si bond of GeH(OH)₂–SiH₃, attacked in water by ClO⁻, as an oxidant, with 3 further water molecules", "context": "The cluster is a free molecule that stands for one site of SiGe, with no lattice to hold it. The etchant is met in alkaline hypochlorite. Clusters and etchants are crossed systematically, so this needn't be a workable etch, and one step's rate isn't a film's etch rate.", "cluster_smiles": "[OH][GeH:1]([OH])[SiH3:2]", "etchant_smiles": "[O-:3][Cl:4]", "numbered_atoms": "1 is the centre, 2 leaves it, and 3 or an atom like it attacks, and parts from 4. Protons on N, O, S and halogens are free to move, so the names are of the starting forms.", "total_charge": -1, "method": {"search": "A learned potential (OrbMol-v2), with a correction for the solvent that we fitted to DFT, searched at random for the complexes, intermediates and saddles, with protons passing directly or by way of the other molecules. It kept only paths on which the named etchant breaks the named bond, though a water may bind the centre too, and which leave the cluster's other bonds whole. So an attack by another of the molecules, on another bond or on a capping group may be faster. Most of that search ran on a quicker network that we taught to copy the potential, which then refined the lowest. All structures are closed shells, so no path by way of radicals, or of the solid's own electrons and holes, was searched.", "structures_and_vibrations": "B3LYP-D4 in PySCF, in a C-PCM continuum of water with SMD's radii (but at least 2 Å for metals), then converged the lowest candidates, followed each saddle downhill to both its ends by relaxations in short steps, and gave the vibrations, by differences of its forces. Its basis is def2-SVP on H to F, and def2-TZVP on heavier atoms without the main groups' f functions, with diffuse functions on N, chalcogens and halogens. Every structure, vibration and energy here is from DFT or beyond. ", "energies": "Final energies are single points by PySCF, in the def2-TZVPD basis with density fitting, in SMD's continuum of water at 25 °C, with SMD18's radii for Br and I and at least 2 Å for each metal. Elements past Kr have def2's scalar-relativistic core potentials, and there is no other relativity, no spin–orbit coupling and no counterpoise correction. The second continuum is C-PCM, with 1.2 times the van der Waals radii (1.32 Å for H, and at least 2.4 Å for metals) and no surface tensions. The values in a vacuum are on the same structures. There most ions with two or more negative charges don't bind their last electrons, which only the basis holds in. CCSD(T) is a composite estimate of its basis limit in a vacuum, with ωB97M-V's solvation energy added: Hartree–Fock in quadruple zeta, MP2's correlation extrapolated from triple and quadruple zeta (both by PySCF), and Psi4's DLPNO-CCSD(T) less its local MP2 in triple zeta, with its normal cut-offs, but for a tight one on pairs and looser ones on triples. The bases are jun-cc-pV(n+d)Z for H, B to F and Al to Cl, cc-pwCVnZ for the d block, and aug-cc-pwCVnZ less its highest diffuse shell for the heavier p block, with core potentials from Cu on. The d block's outer cores and the heavier p block's d shells are correlated, and other cores are frozen. On 14 small reactions of ours, the local approximation was 0.014 eV (0.6% of their mean size) from canonical CCSD(T) on average, and at most 0.04 eV (3%), and bound every complex a little too weakly.", "charges_and_bond_orders": "Charges, Wiberg's bond orders (both in intrinsic atomic orbitals) and frontier levels are ωB97M-V's in SMD. Atoms are numbered by their lines in that point's own structure, and angles are in degrees.", "free_energies": "A free energy adds to each method's energy the zero-point and thermal terms of a rigid rotor and harmonic oscillator, with Grimme's free-rotor entropy for soft modes, at 1 mol/L. Each state is the lowest arrangement that was found for it, with no symmetry number or entropy of conformers, so values are for one bond. Changes of conformer and of hydrogen bonds, the moves of protons away from an intermediate's centre or within the reactants' and products' complexes, and a metal's uptake of water are all taken to be fast.", "barriers_and_rates": "The barrier is the largest rise in free energy along the path, from the separate reactants, their complex, or any intermediate that is reached before that rise's top. B3LYP-D4, with estimated thermal terms, judges which minima off the path are so reached. But where such a minimum seemed deep enough to raise the barrier, and its way in lay within about 30 kJ/mol of that top, ωB97M-V at 25 °C settles it for all methods. Every method's barrier is along the path that is lowest by ωB97M-V, which needn't be its own lowest. Rates are Eyring's, with no tunnelling or recrossing. The continuum is that of pure water at 25 °C at every temperature, which is a rough stand-in for a hot or concentrated bath, and its own entropy is counted in the energy. Bringing molecules together costs a gas's entropy here, so a barrier from the separate reactants probably grows too fast with temperature, by roughly 15 kJ/mol in 100 K, and these rates give no reliable activation energy."}, "known_errors": "These calculations missed their check against measurements, in every method. On 31 measured rates of molecules in water, ωB97M-V's barriers are 13 kJ/mol (17%) off on average, which is over a hundredfold in rate. It orders 49 of 53 clearly different pairs of molecules' rates rightly, but its differences are about as far off as the measured ones are large. Against 19 etch rates of Si, Ge and their compounds, each taken as one site's barrier, it's 27 kJ/mol (30%) off, and orders only 16 of 21 clear pairs rightly, so it doesn't predict selectivities. Its 22 activation energies are 30 kJ/mol (51%) too low on average. No molecule tested an oxidation, fluoride's attack on Si, or any bond of Si or Ge but Si–O, and nothing tested HfO₂, ZrO₂, a low-k film or any III–V compound but AlN. For bonds of Ge, ωB97M-V rightly makes SiGe slower than Si in TMAH, but with a barrier 40 kJ/mol (46%) too high. That of Ge in H₂O₂ is 57 (83%) too high, which wrongly makes it slower than Si there, though it really etches far faster. The products' complex is the lowest oxidised form that was found, which may lie further steps beyond the last saddle. The search sought only the transfer of the oxidant's O, and not of its Cl, which may be much faster. In our own tests, three new searches in place of the one, with an earlier and less thorough way of following them up, moved 102 barriers by 4 kJ/mol (6%) on average, 13 of them by over 10, and by at most 26. Converging and vibrating the structures again in a triple-zeta basis on every atom moved 21 smaller cases' barriers by 1.2 kJ/mol (1.4%) on average, and by at most 4. The forces leave out the grid's response. Adding it, on a finer grid, moved 34 structures' free energies by 0.3 kJ/mol on average (0.4% of a typical barrier), and by at most 3.", "separate_reactants": {"about": "The zero of every level is the cluster alone at 1 mol/L, and the etchant together with its waters at 1 mol/L, each in the continuum.", "cluster": {"centre": "Ge2", "centre's_charge": 1.02, "centre's_neighbours": [{"atoms": "Ge2–Si4", "group": "SiH₃, which leaves", "length_ang": 2.389, "bond_order": 0.96, "charge": 0.44}, {"atoms": "Ge2–O1", "group": "OH", "length_ang": 1.821, "bond_order": 0.75, "charge": -0.89, "hydrogen_bonds_accepted": 0, "angle_from_the_leaving_atom": 106}, {"atoms": "Ge2–O3", "group": "OH", "length_ang": 1.821, "bond_order": 0.75, "charge": -0.89, "hydrogen_bonds_accepted": 0, "angle_from_the_leaving_atom": 106}, {"atoms": "Ge2–H6", "group": "H", "length_ang": 1.54, "bond_order": 0.91, "charge": -0.11, "angle_from_the_leaving_atom": 122}], "highest_filled_eV": -10.414, "lowest_empty_eV": 0.973}, "etchant_with_its_waters": {"molecules": "OCl⁻ + 3 H₂O", "highest_filled_eV": -9.177, "imaginary_modes_counted_as_real_per_cm": ["35i"]}}, "mechanism": "oxidation in several steps", "lowest_path_found": [{"point": "the reactants' complex", "molecules": "GeSiH₆O₂ + OCl⁻ + 3 H₂O", "free_energy_at_25_C_kJ_per_mol": {"ωB97M-V": 21.5, "PBE0-D3(BJ)": 16.3, "r²SCAN-D4": 11.8, "LC-ωPBE-D3(BJ)": 23.9, "ωB97M-V in C-PCM": 16.4}, "energy_without_thermal_terms_by_ωB97M-V_kJ_per_mol": -51.6, "centre": "Ge2", "centre's_charge": 1.01, "centre's_neighbours": [{"atoms": "Ge2–Si4", "group": "SiH₃, which leaves", "length_ang": 2.401, "bond_order": 0.93, "charge": 0.38}, {"atoms": "Ge2–O1", "group": "OH", "length_ang": 1.816, "bond_order": 0.74, "charge": -0.89, "hydrogen_bonds_accepted": 1, "angle_from_the_leaving_atom": 110}, {"atoms": "Ge2–O3", "group": "OH", "length_ang": 1.814, "bond_order": 0.77, "charge": -0.91, "hydrogen_bonds_accepted": 0, "angle_from_the_leaving_atom": 110}, {"atoms": "Ge2–H11", "group": "H", "length_ang": 1.535, "bond_order": 0.93, "charge": -0.09, "angle_from_the_leaving_atom": 119}]}, {"point": "saddle 1", "what": "Between the two ends of its descents, Si4–O5 forms.", "unstable_mode_per_cm": "61i", "that_mode_mostly_changes": ["Si4–O5"], "free_energy_at_25_C_kJ_per_mol": {"ωB97M-V": 36.1, "PBE0-D3(BJ)": 33.8, "r²SCAN-D4": 27.8, "LC-ωPBE-D3(BJ)": 44.4, "ωB97M-V in C-PCM": 26.4}, "energy_without_thermal_terms_by_ωB97M-V_kJ_per_mol": -45.2, "centre": "Ge2", "centre's_charge": 0.98, "centre's_neighbours": [{"atoms": "Ge2–Si4", "group": "SiH₃(O), which leaves", "length_ang": 2.414, "bond_order": 0.9, "charge": 0.45}, {"atoms": "Ge2–O1", "group": "OH", "length_ang": 1.823, "bond_order": 0.75, "charge": -0.92, "hydrogen_bonds_accepted": 0, "angle_from_the_leaving_atom": 114}, {"atoms": "Ge2–O3", "group": "OH", "length_ang": 1.82, "bond_order": 0.76, "charge": -0.92, "hydrogen_bonds_accepted": 0, "angle_from_the_leaving_atom": 115}, {"atoms": "Ge2–H11", "group": "H", "length_ang": 1.544, "bond_order": 0.92, "charge": -0.12, "angle_from_the_leaving_atom": 115}], "other_changing_bonds": [{"atoms": "Si4–O5", "length_ang": 2.282, "bond_order": 0.17}]}, {"point": "intermediate 1", "what": "an intermediate with the bond whole", "molecules": "GeSiH₆O₃Cl⁻ + 3 H₂O", "free_energy_at_25_C_kJ_per_mol": {"ωB97M-V": 19.0, "PBE0-D3(BJ)": 21.6, "r²SCAN-D4": 13.3, "LC-ωPBE-D3(BJ)": 34.9, "ωB97M-V in C-PCM": 8.8}, "energy_without_thermal_terms_by_ωB97M-V_kJ_per_mol": -56.8, "centre": "Ge2", "centre's_charge": 0.78, "centre's_neighbours": [{"atoms": "Ge2–Si4", "group": "SiH₃(O), which leaves", "length_ang": 2.562, "bond_order": 0.7, "charge": 0.67}, {"atoms": "Ge2–O1", "group": "OH", "length_ang": 1.861, "bond_order": 0.72, "charge": -0.94, "hydrogen_bonds_accepted": 0, "angle_from_the_leaving_atom": 110}, {"atoms": "Ge2–O3", "group": "OH", "length_ang": 1.888, "bond_order": 0.66, "charge": -0.87, "hydrogen_bonds_accepted": 1, "angle_from_the_leaving_atom": 108}, {"atoms": "Ge2–H11", "group": "H", "length_ang": 1.571, "bond_order": 0.91, "charge": -0.14, "angle_from_the_leaving_atom": 135}]}, {"point": "saddle 2", "what": "Between the two ends of its descents, Ge2–O5 forms, Ge2–Si4 breaks and O5–Cl6 breaks.", "unstable_mode_per_cm": "341i", "that_mode_mostly_changes": ["O5–Cl6", "Ge2–O5", "Si4–O5"], "free_energy_at_25_C_kJ_per_mol": {"ωB97M-V": 50.5, "PBE0-D3(BJ)": 38.5, "r²SCAN-D4": 13.2, "LC-ωPBE-D3(BJ)": 76.2, "ωB97M-V in C-PCM": 41.4}, "energy_without_thermal_terms_by_ωB97M-V_kJ_per_mol": -26.4, "centre": "Ge2", "centre's_charge": 0.93, "centre's_neighbours": [{"atoms": "Ge2–Si4", "group": "SiH₃(O), which leaves", "length_ang": 2.531, "bond_order": 0.7, "charge": 0.62}, {"atoms": "Ge2–O1", "group": "OH", "length_ang": 1.832, "bond_order": 0.73, "charge": -0.92, "hydrogen_bonds_accepted": 0, "angle_from_the_leaving_atom": 116}, {"atoms": "Ge2–O3", "group": "OH", "length_ang": 1.828, "bond_order": 0.74, "charge": -0.92, "hydrogen_bonds_accepted": 0, "angle_from_the_leaving_atom": 120}, {"atoms": "Ge2–O5", "group": "O(Cl)(Si)", "length_ang": 2.744, "bond_order": 0.11, "charge": -0.69, "hydrogen_bonds_accepted": 2, "angle_from_the_leaving_atom": 40}, {"atoms": "Ge2–H11", "group": "H", "length_ang": 1.552, "bond_order": 0.9, "charge": -0.13, "angle_from_the_leaving_atom": 111}], "other_changing_bonds": [{"atoms": "Si4–O5", "length_ang": 1.821, "bond_order": 0.42}, {"atoms": "O5–Cl6", "length_ang": 1.856, "bond_order": 0.84}]}, {"point": "the products' complex", "molecules": "GeSiH₆O₃ + Cl⁻ + 3 H₂O", "free_energy_at_25_C_kJ_per_mol": {"ωB97M-V": -421.5, "PBE0-D3(BJ)": -406.2, "r²SCAN-D4": -420.0, "LC-ωPBE-D3(BJ)": -413.0, "ωB97M-V in C-PCM": -435.0}, "energy_without_thermal_terms_by_ωB97M-V_kJ_per_mol": -506.6, "centre": "Ge2", "centre's_charge": 1.48, "centre's_neighbours": [{"atoms": "Ge2–Si4", "group": "SiH₃(O), which leaves", "length_ang": 3.191, "bond_order": 0, "charge": 1.02}, {"atoms": "Ge2–O1", "group": "OH", "length_ang": 1.776, "bond_order": 0.81, "charge": -0.9, "hydrogen_bonds_accepted": 0}, {"atoms": "Ge2–O3", "group": "OH", "length_ang": 1.777, "bond_order": 0.81, "charge": -0.89, "hydrogen_bonds_accepted": 0}, {"atoms": "Ge2–O5", "group": "O(Si)", "length_ang": 1.809, "bond_order": 0.67, "charge": -0.98, "hydrogen_bonds_accepted": 1}, {"atoms": "Ge2–H11", "group": "H", "length_ang": 1.52, "bond_order": 0.9, "charge": -0.09}]}], "barrier": {"at_25_C_kJ_per_mol": {"ωB97M-V": 50.5, "PBE0-D3(BJ)": 38.5, "r²SCAN-D4": 27.8, "LC-ωPBE-D3(BJ)": 76.2, "ωB97M-V in C-PCM": 41.4}, "range_over_the_methods_kJ_per_mol": 48.4, "that_range_as_percent_of_ωB97M-V's_barrier": 96, "by_ωB97M-V_it_runs": "from the separate reactants to saddle 2", "its_parts_by_ωB97M-V_kJ_per_mol": {"energy_in_a_vacuum": -95.5, "the_continuum": 69.1, "zero_point_energy": 16.4, "thermal_enthalpy": -5.4, "minus_T_times_entropy": 65.8}, "the_same_rise_by_the_structures'_B3LYP-D4_kJ_per_mol": 38.7}, "rates": [{"celsius": 25, "barrier_by_ωB97M-V_kJ_per_mol": 50.5, "log10_of_the_rate_per_second_with_1_mol_per_L_of_etchant": {"ωB97M-V": 3.9, "PBE0-D3(BJ)": 6.0, "r²SCAN-D4": 7.9, "LC-ωPBE-D3(BJ)": -0.6, "ωB97M-V in C-PCM": 5.5}, "log10_of_the_dilute_rate_constant_from_the_separate_reactants_by_ωB97M-V_L_per_mol_s": 3.9}, {"celsius": 80, "barrier_by_ωB97M-V_kJ_per_mol": 62.0, "log10_of_the_rate_per_second_with_1_mol_per_L_of_etchant": {"ωB97M-V": 3.7, "PBE0-D3(BJ)": 5.5, "r²SCAN-D4": 6.9, "LC-ωPBE-D3(BJ)": -0.1, "ωB97M-V in C-PCM": 5.0}}], "net_reaction": {"about": "That bond's reaction with the neutral reagent, between separate molecules in the continuum with no explicit water, each at 1 mol/L but for water, which is pure. The path's own products may differ from these, as by taking up water. Against eight measured equilibria, ωB97M-V's net reactions are 28 kJ/mol (109%) too favourable for the four in which HF replaces a borate's OH, and 6 (47%) off on average for the rest.", "smiles": "OCl + [OH][GeH]([OH])[SiH3] >> Cl + [OH][GeH]([OH])[O][SiH3]", "free_energy_at_25_C_kJ_per_mol": {"ωB97M-V": -369.7, "PBE0-D3(BJ)": -351.1, "r²SCAN-D4": -366.2, "LC-ωPBE-D3(BJ)": -368.2, "CCSD(T)": -373.5, "ωB97M-V in C-PCM": -372.0}, "energy_without_thermal_terms_by_ωB97M-V_kJ_per_mol": -374.8}, "other_saddles_or_held_points": {"about": "These are the structures' own B3LYP-D4 energies, with no thermal terms, above the reactants' complex. None is on the paths above.", "list": [{"between": ["the reactants' complex", "an adduct"], "is_a_saddle": true, "energy_kJ_per_mol": 24.2, "changing_bonds_ang": ["Ge–O 2.81"]}, {"between": ["intermediate 1", "an adduct"], "is_a_saddle": true, "energy_kJ_per_mol": 32.2, "changing_bonds_ang": ["Ge–O 2.75", "Si–O 2.30"]}]}, "starts_in_the_search": 9113, "series": ["Ge–SiH₃, with H or OH on the centre, in which what changes is the number of OH groups on the centre", "GeH(OH)₂–SiH₃ with each etchant"], "structures_ang": {"the separate cluster": ["O 0.679 1.794 0.522", "Ge 0.283 0.341 -0.503", "O 1.785 -0.688 -0.559", "Si -1.330 -0.910 0.736", "H 1.128 2.487 0.011", "H -0.002 0.835 -1.933", "H 2.411 -0.379 -1.233", "H -2.564 -0.099 0.873", "H -1.626 -2.170 0.012", "H -0.765 -1.211 2.075"], "the reactants' complex": ["O -1.677 0.120 0.630", "Ge -0.613 -0.746 1.819", "O -0.744 -2.517 1.447", "Si 1.656 -0.005 1.553", "O -0.514 -0.234 -1.722", "Cl -1.675 -0.334 -2.961", "O 0.615 2.170 -1.709", "O -0.996 2.853 0.497", "O 0.328 -2.664 -1.096", "H -1.296 0.000 -0.294", "H -1.300 -0.575 3.181", "H -0.335 -2.689 0.563", "H 2.554 -0.865 2.365", "H 2.036 -0.105 0.123", "H 1.781 1.402 2.005", "H 0.199 1.260 -1.779", "H 0.375 2.624 -2.529", "H -1.323 1.939 0.651", "H -0.405 2.738 -0.281", "H 0.039 -1.743 -1.376", "H 1.295 -2.630 -1.084"], "saddle 1": ["O 0.227 -0.083 -2.313", "Ge 1.666 0.190 -1.228", "O 1.983 -1.385 -0.372", "Si 1.487 2.127 0.201", "O -0.267 0.960 1.078", "Cl -1.040 1.793 2.346", "O 0.173 -1.603 1.719", "O -2.087 -2.518 0.276", "O -2.008 0.061 -0.658", "H -0.620 -0.006 -1.820", "H 2.827 0.239 -2.245", "H 1.374 -1.519 0.394", "H 2.668 2.856 -0.423", "H 1.959 2.012 1.602", "H 0.401 3.099 -0.073", "H -0.002 -0.633 1.578", "H -0.591 -2.038 1.281", "H -2.161 -1.616 -0.120", "H -1.822 -3.091 -0.460", "H -2.748 0.669 -0.802", "H -1.417 0.485 0.039"], "intermediate 1": ["O 0.002 -1.648 2.027", "Ge -0.786 -2.036 0.387", "O 0.690 -2.706 -0.581", "Si -1.539 0.140 -0.738", "O -1.682 1.837 -1.490", "Cl -3.198 2.627 -1.305", "O 1.444 0.788 1.464", "O 2.653 -0.839 -0.453", "O 0.259 3.029 0.149", "H 0.433 -0.769 1.960", "H -1.499 -3.371 0.807", "H 1.001 -3.555 -0.229", "H -0.148 0.232 -1.265", "H -2.593 -0.497 -1.567", "H -1.971 0.617 0.603", "H 1.901 0.290 0.747", "H 1.011 1.546 1.016", "H 1.960 -1.546 -0.546", "H 2.712 -0.429 -1.329", "H -0.449 2.711 -0.458", "H -0.203 3.580 0.799"], "saddle 2": ["O -0.167 1.094 2.155", "Ge -1.343 -0.137 1.476", "O -2.370 0.766 0.263", "Si -0.363 -2.386 0.855", "O 0.350 -1.249 -0.375", "Cl 1.484 -2.013 -1.631", "O 0.962 2.525 -1.836", "O -0.969 0.522 -2.145", "O 1.896 0.955 0.224", "H 0.636 1.156 1.597", "H -2.336 -0.280 2.660", "H -1.957 0.761 -0.631", "H -1.178 -2.849 2.074", "H -1.011 -3.283 -0.147", "H 0.959 -2.889 1.334", "H 0.584 3.326 -1.443", "H 1.381 2.044 -1.082", "H -0.335 1.276 -2.116", "H -0.513 -0.181 -1.637", "H 2.827 0.749 0.396", "H 1.461 0.096 0.007"], "the products' complex": ["O 1.186 -1.606 1.427", "Ge -0.422 -1.009 1.888", "O -0.355 0.569 2.705", "Si -1.890 -1.679 -0.864", "O -1.332 -0.708 0.355", "Cl 1.438 2.767 1.395", "O 2.446 0.189 -0.144", "O -0.814 1.886 -0.665", "O 0.825 0.491 -2.381", "H 1.670 -0.967 0.831", "H -1.140 -2.019 2.769", "H 0.233 1.235 2.268", "H -2.497 -0.795 -1.885", "H -0.782 -2.459 -1.467", "H -2.912 -2.622 -0.344", "H 1.939 0.255 -0.987", "H 2.225 1.023 0.329", "H -0.141 2.266 -0.056", "H -1.083 1.053 -0.223", "H 1.202 1.056 -3.073", "H 0.205 1.075 -1.877"]}, "run_times": ["search by a learned potential (OrbMol-v2) plus a model of solvation, 3 runs (11 to 21 atoms): 62 to 1,443 s each on 16 vCPUs (AMD EPYC).", "convergence of saddles, with the descents to their ends, by B3LYP-D4 in C-PCM water, in PySCF, 6 runs (21 atoms): 469 to 983 s each on 8 vCPUs (AMD EPYC).", "relaxation of the lowest candidates by B3LYP-D4 in C-PCM water, in PySCF, 3 runs (21 atoms): 314 to 371 s each on 8 vCPUs (AMD EPYC, Intel Xeon).", "vibrations by B3LYP-D4 in C-PCM water, in PySCF, 5 runs (21 atoms): 458 to 612 s each on 16 vCPUs (AMD EPYC, Intel Xeon).", "def2-TZVPD single points in PySCF, in four functionals in SMD water, and in ωB97M-V also in C-PCM and a vacuum, 12 runs (2 to 21 atoms): 9 to 884 s each on 4 vCPUs (AMD EPYC).", "search by a learned potential (OrbMol-v2) plus a model of solvation, 3 runs (2 to 10 atoms): 9 to 291 s each on 4 vCPUs (AMD EPYC).", "relaxation of the lowest candidates by B3LYP-D4 in C-PCM water, in PySCF, 5 runs (2 to 11 atoms): 16 to 201 s each on 4 vCPUs (AMD EPYC, Intel Xeon).", "vibrations by B3LYP-D4 in C-PCM water, in PySCF, 5 runs (2 to 11 atoms): 7 to 220 s each on 4 vCPUs (AMD EPYC, Intel Xeon)."]}